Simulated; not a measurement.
{"formula": "Rh4Zn2GaSn", "space_group": "P4/mmm", "property": "Bader charges", "method": {"name": "r²SCAN, with Bader's analysis of the density", "program": "our DFT code", "known_error": "In our tests on over 100 crystals, our DFT code's and VASP's mean charges of an element differed by 0.01 e in the median, and by about 0.3 e at most, in perchlorates, where our DFT code's match a calculation with all the electrons."}, "notes": ["A Bader charge is not an oxidation state: in a salt it's usually smaller, and in an alloy it also counts how the atoms share the space.", "Our own script averages the atoms' charges, and gives any maximum of the density on a bond between two like atoms of a non-metal or metalloid to those atoms.", "Electrons between the atoms, as in an electride, count as an atom's unless the density has a maximum there.", "The values leave out spin–orbit coupling."], "structure": {"cell": {"a": 4.306, "c": 6.093}, "sites": [["Rh", "4i", 0, 0.5, 0.258], ["Zn", "1a", 0, 0, 0], ["Zn", "1d", 0.5, 0.5, 0.5], ["Ga", "1b", 0, 0, 0.5], ["Sn", "1c", 0.5, 0.5, 0]], "relaxed_in": "r²SCAN", "starting_structure": "a calculated one from the Open Quantum Materials Database"}, "values": {"mean_charges_e": {"Rh": -0.62, "Zn": 0.52, "Ga": 0.63, "Sn": 0.81}, "mean_basin_volumes_Å3": {"Rh": 16.6, "Zn": 10.6, "Ga": 11.3, "Sn": 14.3}}, "ground_state": {"method": "r²SCAN", "program": "our DFT code", "energy_above_hull_meV_per_atom": 0, "magnetic_order": "none"}, "run_times": {"this_property": ["Our DFT code, r²SCAN single point with Bader charges (8 atoms, 768 k-points): 25 s on 4 vCPUs (AMD EPYC)."]}}